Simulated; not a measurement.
{"formula": "Zn6Ga2Al", "space_group": "P-1", "property": "electric field gradients and quadrupole couplings", "method": {"name": "r²SCAN", "program": "dft", "known_error": "In our tests on 74 crystals, 83 quadrupole couplings of various elements lay typically 10% from the measured ones, and within 25% four times in five, though small ones can be far off."}, "notes": ["The gradients are for atoms at rest. Vzz is the tensor's principal value of largest size. A coupling is the size of eQVzz/h, for the isotope's tabulated quadrupole moment Q (Stone, IAEA, INDC(NDS)-0833, 2021). A site's number counts its element's sites in the structure's order.", "The remaining notes are on the crystal's structure and ground state.", "The crystal's structure is within 0.1 Å of space group C2/m."], "caution": "Some of these results are doubtful; see the notes after them.", "structure": {"cell": {"a": 2.85, "b": 6.379, "c": 7.684, "alpha": 89.23, "beta": 100.41, "gamma": 90.3}, "sites": [["Zn", "2i", 0.1188, 0.3225, 0.2377], ["Zn", "2i", 0.2243, 0.6659, 0.4504], ["Zn", "2i", 0.3326, 0.0065, 0.6628], ["Ga", "2i", 0.4436, 0.3419, 0.8823], ["Al", "1a", 0, 0, 0]], "relaxed_in": "r²SCAN", "starting_structure": "a calculated one from the Alexandria database"}, "values": {"sites": {"Zn1": {"Vzz_1e21_V_per_m2": -2.38, "asymmetry": 0.27, "isotope": "67Zn", "quadrupole_coupling_size_MHz": 7.03, "highest_NQR_line_MHz": 2.08}, "Zn2": {"Vzz_1e21_V_per_m2": -2.55, "asymmetry": 0.32, "isotope": "67Zn", "quadrupole_coupling_size_MHz": 7.52, "highest_NQR_line_MHz": 2.21}, "Zn3": {"Vzz_1e21_V_per_m2": -2.3, "asymmetry": 0.36, "isotope": "67Zn", "quadrupole_coupling_size_MHz": 6.8, "highest_NQR_line_MHz": 1.99}, "Ga": {"Vzz_1e21_V_per_m2": -4.44, "asymmetry": 0.44, "isotope": "69Ga", "quadrupole_coupling_size_MHz": 18.4, "highest_NQR_line_MHz": 9.46}, "Al": {"Vzz_1e21_V_per_m2": 0.82, "asymmetry": 0.94, "Vzz_axis": "at 64° to its shortest bond (to Ga)", "isotope": "27Al", "quadrupole_coupling_size_MHz": 2.92, "highest_NQR_line_MHz": 0.779}}}, "ground_state": {"method": "r²SCAN", "program": "dft", "energy_above_hull_meV_per_atom": 55, "magnetic_order": "none"}, "notes_on_the_results": {"notes": ["By Löwdin's projections, Al's p orbital along the axis of Vzz holds 0.93 electrons, and the two across it 0.77 each on average. These counts move charge from anions to cations, so they compare only between sites with like neighbours, and to about 0.03 electron. In our tests an imbalance of under 0.2 electron followed the gradient poorly.", "At Zn1, Zn2, Zn3 and Ga, a coarser mesh of k-points may change the gradient by up to a quarter, or by 0.04 × 10²¹ V/m² where it is small.", "Where the asymmetry is near 1, Vzz's sign and axis say little."]}, "run_times": {"this_property": ["r²SCAN single point with electric field gradients, 2 runs (9 atoms): 38 s (1,512 k-points) and 76 s (3,168 k-points) on 16 vCPUs (AMD EPYC).", "r²SCAN single point (9 atoms, 648 k-points): 14 s on 16 vCPUs (AMD EPYC).", "Together these used 34 vCPU-minutes."]}}